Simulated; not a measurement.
{"step": "Ni(CH2CHCH2)(Cp)* + O* → Ni(CH2CHCH)(Cp)* + OH*", "abbreviations": {"Cp": "cyclopentadienyl, C5H5"}, "face": "Ni(111)", "about": "Part of a network of reactions for the thermal atomic layer deposition of Ni on itself. The slab was cut from the crystal at rev-vdW-DF2's lattice (a = 3.497 Å), and is 6.1 Å thick, with its lowest 50% of atoms held. It's a magnet in rev-vdW-DF2, with up to 0.7 μB on an atom, and the learned potentials that proposed its structures take no spin. In rev-vdW-DF2's tests of this slab with Cl, CO and an adatom, a finer k-mesh than the energies' moved an energy of adsorption by up to 0.01 eV (0.8%), a wider cell (where the site was the same) by 0.007 eV (0.4%), and more held layers by 0.01 eV (0.6%), where the percentages are of those energies' mean size. r²SCAN+rVV10 makes the clean slab a stronger magnet than rev-vdW-DF2 does (0.81 μB an atom against 0.65), and can stand apart on it: counted from CH₄ and H₂, it puts a C atom 0.48 eV higher, against at most 0.13 on the pure metals without spin.", "method": "Plane-wave PAW DFT in our DFT code. rev-vdW-DF2 made the structures and vibrations, from starts that learned potentials proposed, and r²SCAN+rVV10, optB88-vdW and RPBE are single points on those structures. optB88-vdW is close kin to rev-vdW-DF2, so their agreement shows little, and RPBE has no dispersion, so it binds large fragments too weakly. A star marks what is adsorbed. Each fragment is alone in its cell on a clean face, where a film that grows is crowded and rough. Energies are electronic, with no zero-point energy unless they say so. The slab is Ni100, with its lowest 50 atoms held, in a cell of 1.32 nm² by 25 Å, with a dipole correction. Its k-mesh is 2×2 shifted for structures and 2×2 shifted for energies, which are extrapolated from a Gaussian smearing of 0.2 eV. Each energy had a search for lower electronic states. rev-vdW-DF2's also tested for a magnet, and the other methods have spin only where it found one. Wavenumbers are with the slab held still, so by the reduced mass the stretch of a bond to one of its atoms is too low, by up to about half where that atom is much the lighter. Reactants and products are each at their lowest found, and apart, from runs that aren't among those timed here. For a metal complex that any cycle doses, a whole silane, H2, O2, O3 and N2O, that is only among the forms in which it lands from the gas. Atoms count as bonded within 1.22 times the sum of their covalent radii plus 0.1 Å, and hollows of different stacking aren't told apart.", "search": "The learned potential PET-MAD began 36 scans and 80 guesses with the bonds half made, and refined the lowest, which it also tried at 24 other places. Another learned potential climbed from 32 copies of the lowest tops. DFT tried 4 of the lowest paths, and a lower one may exist. Moves between sites and conformers are taken to be faster than the step. One calculator jumped between all these structures, which is the likely cause of any warning on its trajectory's energy.", "known_errors": ["Against 15 barriers of small molecules on Ru, Rh, Ir and NiAl, derived from measurements (three are those of functionals that match molecular beams, one of them RPBE), the mean absolute error was 0.41 eV (46% of the mean size) in rev-vdW-DF2, 0.50 (55%) in r²SCAN+rVV10, 0.35 (39%) in optB88-vdW and 0.16 (18%) in RPBE. On average rev-vdW-DF2 put the 7 from the gas 0.56 eV (77%) too low, the 5 splittings on the surface 0.29 eV (31%) too low and the 3 recombinations 0.28 eV (22%) too high. In rev-vdW-DF2, 29 differences between them of over 0.2 eV (0.87 on average) were 58% off, and 86% had the right sign. So rev-vdW-DF2 missed our pass mark (0.2 eV and 25%, with differences under 50% off and 85% right in sign). RPBE met it. Trends between faces are barely tested. No measured case had a halogen, a precursor or a large ligand, or was on Mo or a silicide.", "In all 26 whole reactions that were checked against tabulated enthalpies (of metal halides, carbonyls and RuO₄), all four methods put the way from the gaseous precursor to the film too far uphill, by a mean 1.6 to 1.9 eV a molecule (47% to 57% of the mean size). Their spread doesn't show this error, and how it's shared among the steps is unknown.", "A random 162 steps were searched again on PET-MAD alone, about three times as hard and from another seed. In rev-vdW-DF2 its top was over 0.1 eV lower (about 14% of a typical barrier) in 24, and that much higher in 11. Only 10 of the lower ones were converged saddles that lead to the products, and those were at most 0.5 eV lower.", "As a test of the program alone, VASP made r²SCAN+rVV10 single points on the same structures for 1099 steps of smaller fragments without spin. Its barriers differed from our DFT code's by a mean 0.004 eV (0.6% of their mean size), and by at most 0.03."], "outcome": "The top is a saddle that was converged on DFT's forces, with a negative curvature along its mode. DFT relaxations from its two sides gave the structures before and after it. Those could stop at 0.05 eV/Å, so either may be a shelf and no true minimum.", "top_above_the_reactants_eV": {"rev-vdW-DF2": 1.07, "r²SCAN+rVV10": 0.87, "optB88-vdW": 1.09, "RPBE": 0.94, "range": "0.22 eV, 22% of their mean size (0.22 eV without RPBE)"}, "reaction_energy_eV": {"rev-vdW-DF2": -1.38, "r²SCAN+rVV10": -1.82, "optB88-vdW": -1.36, "RPBE": -1.02, "range": "0.80 eV, 57% of their mean size (0.46 eV without RPBE)", "signs": "agree"}, "rates": {"about": "By transition-state theory, at kT/h over the highest in free energy of the top and the two sides, with no tunnelling, diffusion or count of equivalent paths. Where two fragments meet, a constant is per site, and is to be multiplied by both coverages. The adsorbate's atoms vibrate harmonically on a rigid slab, with imaginary modes and those under 50 cm⁻¹ raised to that, which understates the entropy of what is loosely bound.", "°C": [200, 300, 400], "forward": {"rev-vdW-DF2_zero_point_change_to_the_top_eV": -0.14, "rev-vdW-DF2_prefactor_over_the_top_at_300_°C_per_s": "3.2e+12", "log10_rate_constant_per_s": {"rev-vdW-DF2": [2.6, 4.3, 5.5], "r²SCAN+rVV10": [4.7, 6.0, 7.0], "optB88-vdW": [2.3, 4.1, 5.4], "RPBE": [3.9, 5.4, 6.5], "range": [2.4, 1.9, 1.6], "range_without_RPBE": [2.4, 1.9, 1.6]}}, "backward": {"rev-vdW-DF2_zero_point_change_to_the_top_eV": -0.11, "rev-vdW-DF2_prefactor_over_the_top_at_300_°C_per_s": "1.5e+13", "log10_rate_constant_per_s": {"rev-vdW-DF2": [-11.8, -7.4, -4.3], "r²SCAN+rVV10": [-14.3, -9.5, -6.1], "optB88-vdW": [-11.7, -7.4, -4.3], "RPBE": [-6.6, -3.1, -0.7], "range": [7.7, 6.4, 5.4], "range_without_RPBE": [2.6, 2.1, 1.8]}}}, "in_rev-vdW-DF2": {"apart": {"Ni(CH2CHCH2)(Cp)*": "C to 1 Ni (×5)", "O*": "O to 3 Ni", "Ni(CH2CHCH)(Cp)*": "Ni to 3 Ni; C to 2 Ni (×2); C to 1 Ni", "OH*": "O to 3 Ni"}, "along_the_path": {"before": {"eV_against_the_top_on_the_structures_mesh": -0.84, "parting_C2–H4_Å": 1.1, "forming_H4–O20_Å": 3.29, "bonded": "C to 1 Ni (×2); C to 2 Ni; O to 3 Ni"}, "top": {"eV_against_the_top_on_the_structures_mesh": 0.0, "parting_C2–H4_Å": 1.5, "forming_H4–O20_Å": 1.36, "bonded": "C to 3 Ni; H to 1 Ni; C to 1 Ni; O to 3 Ni"}, "after": {"eV_against_the_top_on_the_structures_mesh": -0.93, "parting_C2–H4_Å": 2.99, "forming_H4–O20_Å": 0.99, "bonded": "C to 3 Ni; H to 1 Ni; C to 1 Ni; O to 3 Ni"}}, "at_the_top": {"bonds_to_the_slab_Å": {"C2–Ni(s)": [2.02, 2.18, 2.2], "H4–Ni(s)": [1.81], "C5–Ni(s)": [2.2], "O20–Ni(s)": [1.88, 1.88, 2.0]}, "own_bonds_Å": {"Ni1–C2": 2.04, "Ni1–C5": 1.97, "C2–C5": 1.49, "Ni1–C7": 1.99, "C5–C7": 1.43, "Ni1–C10": 2.07, "Ni1–C12": 2.09, "C10–C12": 1.42, "Ni1–C14": 2.09, "C12–C14": 1.43, "Ni1–C16": 2.15, "C14–C16": 1.44, "Ni1–C18": 2.13, "C10–C18": 1.45, "C16–C18": 1.41}, "bader_charge_e": -0.78, "bader_charges_e": {"Ni1": 0.6, "C2": -0.47, "C5": -0.15, "C7": -0.13, "C10": -0.11, "C12": -0.09, "C14": -0.11, "C16": -0.09, "C18": -0.1, "O20": -0.96}, "work_function_eV": {"clean": 5.34, "with_it": 4.28}, "d_band_centre_of_the_bonded_atoms_when_clean_eV": -1.46, "moment_of_the_cell_μB": {"clean": 64.57, "with_it": 63.84}, "largest_move_of_a_slab_atom_Å": 0.12, "wavenumbers_cm-1": "1482i 38 45 48 73 78 105 144 186 263 270 312 326 348 356 410 444 461 501 543 567 581 713 767 787 811 816 822 829 866 879 886 891 912 956 982 1007 1030 1039 1043 1071 1109 1117 1170 1245 1313 1323 1331 1394 1415 1425 2580 2867 3044 3084 3124 3137 3145 3153 3162", "structure_Å": "Ni1 0.00 0.00 3.50; C2 -0.39 -0.73 1.63; H3 -1.36 -1.27 1.86; H4 -0.39 0.76 1.80; C5 0.78 -1.35 2.29; H6 0.73 -2.37 2.69; C7 1.79 -0.44 2.75; H8 2.58 -0.81 3.40; H9 2.05 0.46 2.15; C10 0.36 0.99 5.28; H11 1.35 1.32 5.60; C12 -0.56 1.75 4.51; H13 -0.41 2.74 4.10; C14 -1.70 0.91 4.28; H15 -2.57 1.18 3.68; C16 -1.52 -0.33 4.99; H17 -2.22 -1.16 5.01; C18 -0.24 -0.29 5.60; H19 0.22 -1.08 6.18; O20 -0.37 2.02 1.29; Ni(s) -1.62 -1.63 0.03; Ni(s) -0.37 0.48 0.01; Ni(s) 0.89 -1.63 0.11; Ni(s) -1.65 2.70 0.09; Ni(s) 0.91 2.70 0.09"}}, "notes": ["Ni(CH2CHCH2)(Cp)* is taken as it lands from the gas, with no full bond from its Ni to the slab. A form with one may be much lower, and may be the one in which it lands on another face.", "Whatever has over nine atoms other than H is in a wider cell than the rest. Each energy is taken against its own cell's clean slab."], "run_times": ["a search for a fragment's poses with the learned potential PET-MAD (119 atoms): 1,045 s on 16 vCPUs (Intel Xeon).", "a search for a step's saddles with the learned potential PET-MAD (120 atoms): 8,614 s on 16 vCPUs (Intel Xeon).", "rev-vdW-DF2 search for a saddle and its ends in our DFT code, with the learned potential PET-MAD choosing the steps, 2 runs (120 atoms): 2,843 to 6,279 s each on 16 vCPUs (AMD EPYC, Intel Xeon).", "rev-vdW-DF2 relaxation of a slab in our DFT code (100 atoms): 535 s on 16 vCPUs (Intel Xeon).", "rev-vdW-DF2 single point on a slab in our DFT code, with a search for lower electronic states, 3 runs (100 to 120 atoms): 257 to 577 s each on 16 vCPUs (AMD EPYC, Intel Xeon).", "r²SCAN+rVV10 single point on a slab in our DFT code, with a search for lower electronic states, 2 runs (100 to 120 atoms): 732 to 2,489 s each on 16 vCPUs (Intel Xeon).", "optB88-vdW single point on a slab in our DFT code, with a search for lower electronic states, 2 runs (100 to 120 atoms): 321 to 526 s each on 16 vCPUs (AMD EPYC, Intel Xeon).", "RPBE single point on a slab in our DFT code, with a search for lower electronic states, 2 runs (100 to 120 atoms): 389 to 435 s each on 16 vCPUs (Intel Xeon).", "searches for saddles and their ends with a learned potential, and not DFT (120 atoms): 21 s on one shared H100.", "rev-vdW-DF2 force constants of an adsorbate by finite differences in our DFT code, 4 runs (120 atoms): 2,269 to 3,103 s each on 16 vCPUs (AMD EPYC, Intel Xeon)."]}